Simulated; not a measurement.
{"formula": "La6Pt2AuN", "space_group": "P2_1/c", "property": "plasma frequency and Fermi velocity", "method": {"name": "r²SCAN", "program": "The DFT code and BoltzTraP2 26.3.1", "known_error": "In our tests on 28 metals, its plasma frequencies missed the measured ones by 13% in the median and were mostly too high, most of all in the magnets Fe and FeSn, at 1.7 and 2.6 times the measured."}, "notes": ["BoltzTraP2 interpolated the bands from 2113 irreducible k-points. The sums over the Fermi surface are at 300 K, without spin–orbit coupling. The plasma frequency is Drude's, unscreened. All electrons are taken to have one mean free path λ, which isn't calculated. Correlations that make electrons heavier are left out.", "These are the figures of the magnetic order that is given, and can change much with that order."], "caution": "The crystal's structure or ground state is in some doubt; see the notes after the results.", "structure": {"cell": {"a": 6.907, "b": 7.563, "c": 12.495, "beta": 120.97}, "sites": [["La", "4e", 0.1202, 0.0529, 0.2717], ["La", "4e", 0.2697, 0.655, 0.0725], ["La", "4e", 0.421, 0.2004, 0.0708], ["Pt", "4e", 0.3212, 0.1088, 0.7664], ["Au", "2a", 0, 0, 0], ["N", "2d", 0.5, 0, 0.5]], "relaxed_in": "r²SCAN", "starting_structure": "a calculated one from the Alexandria database"}, "values": {"plasma_frequency_eV": 1.77, "rms_fermi_velocity_1e5_m_per_s": 2.01, "resistivity_times_mean_free_path_1e-16_ohm_m2": 34.3, "lowest_plasma_frequency_eV": 1.61, "highest_plasma_frequency_eV": 1.98, "resistivity_times_mean_free_path_along_best_axis_1e-16_ohm_m2": 29.0, "resistivity_times_mean_free_path_along_worst_axis_1e-16_ohm_m2": 38.9, "spin_polarisation_of_current_percent": 3}, "ground_state": {"method": "r²SCAN", "program": "dft", "energy_above_hull_meV_per_atom": 77, "magnetic_order": "ferromagnetic", "kind_of_order_is_decided_in_this_method": false}, "notes_on_the_results": {"notes": ["The plasma frequency is 1.98 eV normal to the ab plane, 1.68 along a and 1.61 along b, with a root mean square of 1.77.", "The resistivity times λ is 29.0 × 10⁻¹⁶ Ω m² at 7° from the normal to the ab plane, 36.7 at 7° from a and 38.9 along b, with a harmonic mean of 34.3.", "The mean plasma frequency is 1.27 eV for the majority spin and 1.23 eV for the minority spin, which add in squares. In these sums the two spins have 0.40 and 0.43 states per eV and atom, with root-mean-square velocities of 2.08 and 1.94 × 10⁵ m/s. With one relaxation time, the current's spin polarisation is 3%, in favour of the majority spin.", "The remaining notes are on the crystal's structure and ground state.", "The magnetic order is undecided, since a rougher run with opposed spins, which are slight within the atomic spheres, ended near or below parallel spins and wasn't followed up. DFT often gives a metal weak moments that the real one lacks, so this one's may not be real."]}, "run_times": {"this_property": ["r²SCAN single point with band energies, 14 runs (20 atoms, 168 k-points, spin-polarised): from 3.4 min (bands at 423 k-points) to 8.0 min (bands at 320 k-points) on 16 vCPUs, summing to 84 min.", "BoltzTraP2, band interpolation and Boltzmann transport, 5 runs (20 atoms): from 4 s (22 bands, 44 irreducible k-points) to 29 s (24 bands, 2,113 irreducible k-points) on 4 vCPUs, summing to 47 s.", "Together these used 22 vCPU-hours."]}}